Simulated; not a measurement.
{"formula": "Zr2TlC", "space_group": "P6_3/mmc", "property": "shifts of the vibrations at Γ with pressure", "method": {"name": "harmonic modes at Γ, from force constants by perturbation theory in r²SCAN, in cells with 2% less and more volume, with the shape and atoms relaxed", "program": "The DFT code, with our own scripts for the modes and their slopes", "known_error": "In our only test on a metal, Sb, the slope was nearly twice the measured one, while in 14 insulators without moments, half of 62 measured slopes, all under 10 cm⁻¹ per GPa, were met within 0.4."}, "notes": ["A Grüneisen parameter is −d ln ν/d ln V, and a slope is that times the frequency over the bulk modulus, both at zero pressure and 0 K.", "Under 50 cm⁻¹ neither a Grüneisen parameter nor a slope counts as a value, since a small error in the forces can change them much.", "In our tests, two codes' Grüneisen parameters differed by up to 0.15 for lines above 170 cm⁻¹, and mostly by up to 0.4 for those from 90 to 150, and none under 90 was compared. For a line near 90 cm⁻¹ that pressure softens fast, they were −5.9 and −4.4.", "In our tests on 20 non-magnetic metals in r²SCAN, 1.5 times the k-points along each axis changed the highest line's Grüneisen parameter by 3% or less in 18, and by 10 and 14% in the other two.", "The k-points can move a metal's low modes far: in our tests a denser mesh raised one by half in one metal, and made a large imaginary one real in another.", "The vibrations are calculated without spin–orbit coupling, which can shift them with such heavy atoms."], "caution": "Some of these results are doubtful; see the notes after them.", "values": {"highest_mode_slope_cm-1_per_GPa": 4.8, "highest_mode_gruneisen_parameter": 1.05, "least_gruneisen_parameter_of_modes_from_50_cm-1": 0.98, "modes": [{"frequency_cm-1": 46, "symmetry": "E2g", "allowed_in": "Raman", "gruneisen_parameter": null, "slope_cm-1_per_GPa": null, "kinetic_energy_and_motion": "Tl 100%"}, {"frequency_cm-1": 56, "symmetry": "E2u", "allowed_in": "neither Raman nor infrared", "gruneisen_parameter": 2.1, "slope_cm-1_per_GPa": 0.9, "kinetic_energy_and_motion": "Zr 94%"}, {"frequency_cm-1": 66, "symmetry": "E1u", "allowed_in": "infrared", "gruneisen_parameter": 2.8, "slope_cm-1_per_GPa": 1.5, "kinetic_energy_and_motion": "Tl 49%, Zr 48%"}, {"frequency_cm-1": 94, "symmetry": "B1g", "allowed_in": "neither Raman nor infrared", "gruneisen_parameter": 1.9, "slope_cm-1_per_GPa": 1.5, "kinetic_energy_and_motion": "Tl 97%"}, {"frequency_cm-1": 106, "symmetry": "B2u", "allowed_in": "neither Raman nor infrared", "gruneisen_parameter": 2.5, "slope_cm-1_per_GPa": 2.1, "kinetic_energy_and_motion": "Zr 94%"}, {"frequency_cm-1": 145, "symmetry": "A2u", "allowed_in": "infrared", "gruneisen_parameter": 2.4, "slope_cm-1_per_GPa": 2.8, "kinetic_energy_and_motion": "Tl 49%, Zr 49%"}, {"frequency_cm-1": 176, "symmetry": "E2g", "allowed_in": "Raman", "gruneisen_parameter": 1.06, "slope_cm-1_per_GPa": 1.5, "kinetic_energy_and_motion": "Zr 100%"}, {"frequency_cm-1": 177, "symmetry": "E1g", "allowed_in": "Raman", "gruneisen_parameter": 0.98, "slope_cm-1_per_GPa": 1.4, "kinetic_energy_and_motion": "Zr 100%"}, {"frequency_cm-1": 260, "symmetry": "A1g", "allowed_in": "Raman", "gruneisen_parameter": 1.04, "slope_cm-1_per_GPa": 2.2, "kinetic_energy_and_motion": "Zr 100%"}, {"frequency_cm-1": 269, "symmetry": "B1g", "allowed_in": "neither Raman nor infrared", "gruneisen_parameter": 1.01, "slope_cm-1_per_GPa": 2.2, "kinetic_energy_and_motion": "Zr 97%"}, {"frequency_cm-1": 508, "symmetry": "A2u", "allowed_in": "infrared", "gruneisen_parameter": 1.07, "slope_cm-1_per_GPa": 4.4, "kinetic_energy_and_motion": "C 94%; stretches Zr–C"}, {"frequency_cm-1": 520, "symmetry": "B2u", "allowed_in": "neither Raman nor infrared", "gruneisen_parameter": 1.02, "slope_cm-1_per_GPa": 4.3, "kinetic_energy_and_motion": "C 94%; stretches Zr–C"}, {"frequency_cm-1": 562, "symmetry": "E1u", "allowed_in": "infrared", "gruneisen_parameter": 1.07, "slope_cm-1_per_GPa": 4.8, "kinetic_energy_and_motion": "C 94%; stretches Zr–C"}, {"frequency_cm-1": 564, "symmetry": "E2u", "allowed_in": "neither Raman nor infrared", "gruneisen_parameter": 1.05, "slope_cm-1_per_GPa": 4.8, "kinetic_energy_and_motion": "C 94%; stretches Zr–C"}], "bulk_modulus_GPa": 124, "percent_change_of_axes_for_1_percent_of_volume": {"a": 0.3, "c": 0.39}}, "structure": {"cell": {"a": 3.38, "c": 14.995}, "sites": [["Zr", "4f", "1/3", "2/3", 0.5819], ["Tl", "2c", "1/3", "2/3", 0.25], ["C", "2a", 0, 0, 0]], "relaxed_in": "r²SCAN", "starting_structure": "a calculated one from the Materials Project"}, "ground_state": {"method": "r²SCAN", "program": "dft", "energy_above_hull_meV_per_atom": 0, "magnetic_order": "none"}, "notes_on_the_results": {"notes": ["If it's really a metal, free electrons largely hide the infrared lines.", "A separate calculation of its harmonic spectrum, by frozen waves, found no imaginary mode at its own wavevectors."]}, "run_times": {"this_property": ["r²SCAN relaxation in a fixed cell, 5 runs (8 atoms, 900 k-points): from 7 s to 17 s (both of those: 2 steps) on 16 vCPUs (Intel Xeon), summing to 63 s.", "r²SCAN DFPT Γ-point phonons with their ground state, 3 runs (8 atoms, 900 k-points): 2.9 to 12 min each on 16 vCPUs, summing to 22 min.", "Together these used 6.2 vCPU-hours."]}}